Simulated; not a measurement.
{"property": "adsorption energy", "adsorbate": "NF3", "adsorbate_name": "nitrogen trifluoride", "adsorbate_formula": "F3N", "surface": "bare hexagonal La₂O₃(0001)", "series": ["Adsorption of fluorinating gases on bare hexagonal La₂O₃(0001), changing the gas", "Adsorption of the compounds MF3 on bare hexagonal La₂O₃(0001), changing the central atom M", "Adsorption of NF3 on bare oxides, changing the oxide"], "definition": "The energy of the slab with one adsorbate, less those of the relaxed clean slab and the free adsorbate, so that a negative one means binding. It has no zero-point, thermal or spin–orbit term.", "method": "Plane-wave PAW DFT, with a dipole correction and Gaussian smearing of 0.01 eV, extrapolated to none. r²SCAN+rVV10 relaxed the slabs at a cutoff of 570 eV with the Γ point. rev-vdW-DF2, RPBE-D3, HSE06-D3 and ωB97M-V are self-consistent single points on those structures, at 510 eV (570 for ωB97M-V). D3 is the dftd3 library's, with zero damping for RPBE and Becke–Johnson damping for HSE06. The free adsorbate is in a box, at Γ. The DFT code's cutoffs are the middle of a smooth edge, and its single points have its search for lower electronic states. The slab's runs have no spin, and that with the adsorbate was tested for a magnetic state.", "slab": "The slab was cut from the bulk crystal, with 2 layers of five planes, of which the lowest is held. Its back is bare and relaxed. Its cell has 54 O and 36 La, and one adsorbate on one side, which is 0.83 per nm².", "search": "The learned potential PET-MAD with D3 and another learned potential proposed poses from 208 starts and 48 further moves. DFT took a few steps in 13 trials, and went on to relax 6. The search was for the whole molecule, and didn't look for its reactions, whose products may lie much lower. Starts were put in contact, so a barrier may lie between the gas and a structure here.", "known_errors": "Against 25 measured energies of small molecules on bare MgO, TiO₂ and ZnO, r²SCAN+rVV10 passed our check. It missed them by 0.12 eV on average (20% of their mean), always binding too strongly, and changes between like cases by 0.08 eV (23%). The other methods' errors in the energies were 9% in rev-vdW-DF2, 17% in RPBE-D3, 24% in HSE06-D3 and 19% in ωB97M-V. None of those adsorbates had F, so this case counts as unchecked. In 76 adsorptions of molecules on silicon and, less often, its oxide and nitride, mostly weak ones, the mean differences from our values corrected to CCSD(T) were 8% (0.05 eV) for r²SCAN+rVV10, 10% for rev-vdW-DF2, 12% for ωB97M-V, 15% for RPBE-D3 and 17% for HSE06-D3. In 70 random cases, two searches that were at least as thorough as this one differed by over 0.05 eV in five (by up to 1.2 eV, or about 50%), and in a sixth only one of them found a minimum with the molecule whole. So a lower structure is missed in a few per cent or more. In 25 cases, 1.3 to 2 times the area moved the energy by 0.02 eV on average (1%), and 0.19 at most. In 27 cases on nine crystalline faces, a slab half as thick again moved it by 0.01 eV on average (1%) and 0.08 at most, but on rutile TiO₂(110) the thickness moved it by up to 0.3 eV (12%).", "adsorption_energy_eV": {"r²SCAN+rVV10": -0.33, "rev-vdW-DF2": -0.24, "RPBE-D3": -0.15, "HSE06-D3": -0.3, "ωB97M-V": -0.33}, "agreement": "The 5 functionals agree on the sign. They span 0.18 eV, or 55% of r²SCAN+rVV10's value.", "lower_product_from_another_start": {"about": "So in r²SCAN+rVV10 the whole adsorbate is at best metastable. The barrier to this wasn't calculated and may be high, and other products may lie lower.", "binding": "It is split into NO (with O from the slab, bonded to the surface's La and O) and 3 × F (bonded to the surface's La). Within the adsorbate 3 F–N bonds opened. Within the slab 3 La–O bonds opened and 2 La–O bonds formed.", "energy_from_the_same_zero_eV": {"r²SCAN+rVV10": -6.75, "rev-vdW-DF2": -6.3, "RPBE-D3": -6.02, "HSE06-D3": -6.74, "ωB97M-V": -6.77}}, "in_r²SCAN+rVV10": {"geometry": {"about": "A bond here is a distance within 0.4 Å of the sum of two covalent radii, or 0.3 Å with H.", "binding": "Its N is bonded to 1 La of the surface.", "bonds_to_the_surface": {"adsorbate N (which had bonds to 3 F) to surface La (which had bonds to 6 O)": {"ang": [2.92], "bond_index_ICOBI": [0.16]}}, "height_of_its_lowest_N_over_the_outermost_O_ang": 2.28, "its_most_changed_bonds_free_and_adsorbed_ang": {"F–N": [[1.381, 1.375], [1.381, 1.375], [1.381, 1.375]]}, "angles_free_and_adsorbed_deg": {"at its bonded N": [[101.6, 101.6, 101.6], [102.2, 102.2, 102.2]]}, "largest_move_in_the_slab_but_for_H_ang": {"La": 0.04}, "shortest_distance_to_its_periodic_images_ang": 9.65}, "parts_of_the_energy_eV": {"straining_the_slab": 0.0, "straining_the_adsorbate": 0.0, "joining_the_two_in_those_shapes": -0.33}, "rVV10's_term_within_the_whole_eV": -0.16, "bader_charges_e": {"net_on_the_adsorbate's_atoms": -0.02, "at_its_closest_bonds_before_and_after": {"adsorbate N (which had bonds to 3 F)": [0.88, 0.85], "surface La (which had bonds to 6 O)": [2.09, 2.08]}}, "dipole_of_the_free_adsorbate_debye": 0.22, "shift_of_the_vacuum_level_on_adsorption_eV": -0.01, "vibrations": {"about": "Harmonic and unscaled. The slab is fixed. Modes against the surface are rough, and those under 100 cm⁻¹ aren't listed.", "free_per_cm": [1048, 856, 853, 647, 484, 484], "adsorbed_per_cm": [1055, 861, 861, 655, 490, 490], "change_of_zero_point_energy_on_adsorption_eV": 0.02}, "other_relaxed_structures": [{"binding": "Its N is near enough to the surface's La for a long or partial bond.", "closest_bonds": ["adsorbate N (which had bonds to 3 F) to surface La (which had bonds to 6 O), 3.40 Å"], "energy_from_the_same_zero_eV": -0.32}], "structure": {"about": "In Å, from the slab's nearest atom, with z along the outward normal.", "cell_ang": [[11.786, 0.0, 0.0], [-5.893, 10.207, 0.0], [0.0, 0.0, 27.0]], "adsorbate": ["N 0.02 0.01 2.92", "F 1.10 -0.60 3.51", "F 0.03 1.25 3.52", "F -1.04 -0.60 3.54"], "nearest_atoms_of_the_slab": ["La 0.00 0.00 0.00", "O 1.96 1.13 0.64", "O 0.00 -2.27 0.64", "O -1.96 1.13 0.64", "O 3.93 -2.27 0.65", "O 0.00 4.54 0.65", "O -3.93 -2.27 0.65", "La 3.93 0.00 0.04", "La 1.96 3.40 0.04", "La 1.96 -3.40 0.04"]}}, "orbital_levels_from_the_vacuum_eV": {"about": "A thin slab's edges differ from a thick crystal's, and may be those of either face. An empty level within 1.2 eV of the vacuum is left out.", "r²SCAN+rVV10": {"clean_slab_over_the_whole_zone": {"highest_filled": -5.74, "lowest_empty": -1.34}, "free_adsorbate": {"highest_filled": -9.03}, "clean_slab_on_the_mesh": {"highest_filled": -5.81, "lowest_empty": -1.34}, "with_the_adsorbate_on_the_mesh": {"highest_filled": -5.79, "lowest_empty": -1.33, "shares_of_those_on_the_adsorbate": [0.0, 0.01]}}, "HSE06": {"clean_slab_over_the_whole_zone": {"highest_filled": -6.36}, "free_adsorbate": {"highest_filled": -10.1}, "clean_slab_on_the_mesh": {"highest_filled": -6.44}, "with_the_adsorbate_on_the_mesh": {"highest_filled": -6.44, "shares_of_those_on_the_adsorbate": [0.0]}}}, "runs_below": "They are those on the slab with its adsorbate, and any that ran out of memory. The references' had like inputs, and are left out with their warnings. The first steps were stopped after six on purpose, which the DFT code can call a failure.", "run_times": ["relaxations with a learned potential, and not DFT (94 atoms): 22 s on one shared H100.", "search for poses with the learned potential PET-MAD-S 1.6.0 and D3 (94 atoms): 1,012 s on 16 vCPUs (AMD EPYC).", "r²SCAN+rVV10 first steps from several poses in the DFT code, 4 runs (94 atoms): 270 to 646 s each on 8 vCPUs (AMD EPYC, Intel Xeon).", "r²SCAN+rVV10 relaxation, 5 runs (94 atoms): 30 to 145 s each on 8 vCPUs (AMD EPYC, Intel Xeon).", "r²SCAN+rVV10 forces at displaced structures, for vibrations, in the DFT code (94 atoms): 1,037 s on 8 vCPUs (Intel Xeon).", "r²SCAN+rVV10 single point, 4 runs (94 atoms): 113 to 239 s each on 8 vCPUs (AMD EPYC, Intel Xeon).", "rev-vdW-DF2 and RPBE single points, 2 runs (94 atoms): 37 to 40 s each on 8 vCPUs (AMD EPYC).", "HSE06 single point, 2 runs (94 atoms): 327 to 335 s each on 8 vCPUs (AMD EPYC).", "ωB97M-V single point, 2 runs (94 atoms): 1,744 to 2,311 s each on 8 vCPUs (Intel Xeon)."]}